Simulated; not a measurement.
{"formula": "BaCeS3", "space_group": "Pnma", "property": "relaxed structure and formation energy", "method": {"name": "r²SCAN+rVV10", "program": "dft", "known_error": "On compounds with a large volume per atom in our tests, it missed measured formation enthalpies by 0.06 eV per atom and volumes by 1.7% on average. Its competing phases and elements may have used any of our builds. Put on one zero, their energies agreed within 0.13 meV per atom in nine of ten, but about one magnetic run in fifty ended in another state."}, "notes": ["A learned potential took the relaxation's first steps, and DFT finished it. No distortion of lower symmetry was looked for, except any that an order of spins or orbitals brings, so the crystal may be unstable against one.", "The hull is built from a list of measured and predicted phases of these elements, in the same method. Most of those were relaxed by a learned potential and then loosely by DFT, which in a few left the potential's cell as it was.", "A label such as S1 counts that element's sites, in the structure's order.", "The formation energy is relative to bcc Ba, fcc Ce and orthorhombic S₈.", "Our list of phases has no other structure of this formula, so none was compared.", "r²SCAN leaves the 4f electron of trivalent Ce at the Fermi level, which can make an insulator a metal. A partly filled 4f shell has several states in r²SCAN, and a calculation can end in one that is up to 0.1 eV per atom above the lowest.", "The gap in r²SCAN+rVV10 is typically 20 to 30% too narrow, by our tests."], "caution": "Some of these results are doubtful; see the notes after them.", "values": {"formation_energy_eV_per_atom": -2.235, "energy_above_hull_meV_per_atom": 19, "cohesive_energy_eV_per_atom": 5.4, "band_gap_eV": 1.37, "gap_is_direct": true, "least_direct_gap_eV": 1.37, "density_g_per_cm3": 4.39, "volume_Å3_per_atom": 28.24, "magnetic_order": "none", "dimensions_of_bonding": 3, "is_polar": false, "nearest_neighbours_Å": {"Ce–S": 2.69, "Ba–S": 3.15}, "neighbours": {"Ba": "8 S at 3.15 to 3.62 Å [1 more S at 4.19 Å]", "Ce": "6 S (2 at 2.69, 2 at 2.70 and 2 at 2.72 Å) [CeS₆ octahedron]", "S1": "2 Ce at 2.69 Å (150° apart) and 2 Ba at 3.15 and 3.20 Å", "S2": "2 Ce at 2.70 and 2.72 Å (149° apart) and 3 Ba (1 at 3.18, 1 at 3.41 and 1 at 3.62 Å)"}, "lowest_mixture_of_other_formulas": [{"formula": "BaCe2S5", "space_group": "P2_1/c", "share_of_atoms": 0.686, "formation_energy_eV_per_atom": -2.202, "structure_is_by_analogy": true}, {"formula": "Ba4CeS6", "space_group": "R-3c", "share_of_atoms": 0.314, "formation_energy_eV_per_atom": -2.365, "structure_is_by_analogy": true}], "energy_above_that_mixture_meV_per_atom": 19}, "structure": {"cell": {"a": 7.536, "b": 10.393, "c": 7.211}, "sites": [["Ba", "4c", 0.065, 0.25, 0.4813], ["Ce", "4a", 0, 0, 0], ["S", "4c", 0.4764, 0.25, 0.5922], ["S", "8d", 0.2012, 0.5484, 0.6989]], "relaxed_in": "r²SCAN+rVV10", "before_relaxation": {"source": "a calculated one from the Alexandria database", "space_group": "Pnma", "cell": {"a": 7.591, "b": 10.472, "c": 7.273}, "sites": [["Ba", "4c", 0.0634, 0.25, 0.4814], ["Ce", "4a", 0, 0, 0], ["S", "4c", 0.4751, 0.25, 0.5904], ["S", "8d", 0.2033, 0.5481, 0.7015]]}}, "notes_on_the_results": {"notes": ["Through its 8 S, Ba shares faces with 2 Ce, edges with 4 Ba and 4 Ce, and corners with 6 Ba and 2 Ce. Through its 6 S, Ce shares faces with 2 Ba, edges with 4 Ba, and corners with 2 Ba and 6 Ce (Ce–S–Ce 149 to 150°).", "The relaxed crystal is itself among the listed phases, one built by analogy with a form of BaUS₃.", "No moments survive from a start with parallel spins.", "The band gap is direct, at a point near k = (0.25, 0, 0). The conduction bands are as low at Γ, to within 0.01 eV. Here k is in the reciprocal axes of the conventional cell.", "Its Ce comes out tetravalent, with no moment, which is doubtful in a compound without N, O, F or Cl: in our tests Ce was trivalent in all 30 such compounds that had a gap and a measured structure, though most of their formulas ask for that. So the real crystal, if it exists, may have moments on Ce, and then a narrower gap or none, whatever the method's usual error."]}, "run_times": {"relaxation_and_ground_state": ["The learned potential PET-MAD, first guess at the structure, which DFT may not use (20 atoms): 14 s on 4 vCPUs (AMD EPYC).", "r²SCAN+rVV10 single point, 2 runs (20 atoms): 10 s (72 k-points) and 12 s (24 k-points, spin-polarised) on 16 vCPUs.", "r²SCAN+rVV10 relaxation (20 atoms, 24 k-points, 4 steps): 9 s on 16 vCPUs (AMD EPYC).", "r²SCAN+rVV10 single point with band energies, 2 runs (20 atoms, 24 k-points): 8 s (bands at 16 k-points) and 9 s (bands at 43 k-points) on 16 vCPUs (AMD EPYC).", "Together these used 14 vCPU-minutes."]}}